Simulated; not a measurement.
{"material": "amorphous Ta₀.₇Lu₀.₃O₂.₂ on GaN", "family": "amorphous insulators on GaN and silicon carbide", "design": {"channel": "GaN", "host": "Ta", "guest": "Lu", "share": 0.3, "nitrogen": 0}, "what": "one periodic stack of amorphous Ta₀.₇Lu₀.₃O₂.₂ and GaN(0001), with two interfaces", "formula": "Ga120Lu9Ta21H18N120O75", "method": "Quenched from the melt with the learned potential PET-MAD, and partly relaxed in r²SCAN with the channel's inner planes held. The barriers use this stack's line-up, HSE06 edges for the channel, and dielectric-dependent PBE0 edges for the vibrating glass. The channel is two mirrored halves, whose backs are capped with hydrogen and face each other across a gap.", "check_against_measurements": {"summary": "Barriers for holes were compared with 18 photoemission values from three groups, mostly of simple oxides on GaN. A change of insulator within one group's values was 0.63 eV off, against 1.03 eV for predicting no change, but among the metal oxides alone it was hardly better than predicting no change. Barriers for electrons failed the same check (1.6 eV off, no better than no change), and oxynitrides, the interface's own dipole and the other properties are unchecked.", "properties": {"barrier for holes": {"bar": "missed, with an error in a change of 0.63 eV, where 0.5 was allowed and predicting no change gives 1.03", "least_change_taken_as_resolved": "0.65 eV"}}, "failed": {"barrier for electrons": "an error in a change of 1.63 eV, against a bar of 0.50 and 1.60 for predicting no change"}}, "known_limit": "Against 12 measured cases on GaN and SiC, ten of this method's conduction edges were within about 0.8 eV, as often high as low. MgO's was about 3 eV too low, and that of an oxide of Al and Ti 1.5 eV too high. So a change in the barrier for electrons between insulators was no better than predicting none.", "caveats": ["By our own rule, a cell is partly crystallised if its cations' strongest Bragg peak is over half a perfect crystal's. Glassy ones have 0.15 to 0.4 of it, and some lie between.", "The hybrid's gaps of these glasses can miss those of real films by about 2 eV either way. Silica's is 9.9 eV against a measured 8.9 (Afanas'ev and Stesmans, 2000), and MgO's barriers on GaN are 2.3 eV for holes and 0.1 for electrons, against a measured 1.2 and 2.8 (Supardan and colleagues, 2019)."], "against_photoemission": "This very pair wasn't compared. In the check's Ta₂O₅ on GaN, the insulator's conduction edge over the channel's valence edge is 0.78 eV above one group's measured value, and the barrier for holes is 0.44 eV above one group's measured value. This design may miss by another amount.", "quench_ps": 13.8, "partly_crystallised": false, "strongest_bragg_peak_of_the_cations": 0.259, "barriers_ev": {"electrons": 1.448, "holes": 1.055}, "r2scan_gap_at_one_k_point_ev": 2.241, "largest_force_left_ev_angstrom": 0.036, "structure_from_learned_potential": {"lattice_angstrom": [[9.567, 5.524, 0.0], [-9.567, 5.524, 0.0], [0.0, 0.0, 47.113]], "sites_fractional": [["Ga", 0.0035, 0.5005, 0.5917], ["Ga", 0.1598, 0.8298, 0.598], ["Ga", 0.9984, 0.9971, 0.5937], ["Ga", 0.1635, 0.3313, 0.5945], ["Ga", 0.3335, 0.669, 0.5955], ["Ga", 0.3376, 0.1673, 0.5953], ["Ga", 0.4993, 0.503, 0.5958], ["Ga", 0.6654, 0.8325, 0.597], ["Ga", 0.4995, 0.9992, 0.5976], ["Ga", 0.6707, 0.335, 0.5939], ["Ga", 0.8315, 0.6643, 0.5958], ["Ga", 0.8331, 0.1666, 0.5947], ["N", 0.1687, 0.6709, 0.5817], ["N", 0.3307, 0.996, 0.5838], ["N", 0.1695, 0.1651, 0.5819], ["N", 0.3302, 0.5001, 0.5821], ["N", 0.5018, 0.836, 0.5822], ["N", 0.5029, 0.3362, 0.582], ["N", 0.6666, 0.6681, 0.5823], ["N", 0.8302, 0.9982, 0.5819], ["N", 0.6643, 0.1641, 0.582], ["N", 0.8347, 0.5008, 0.5809], ["N", 0.9971, 0.8304, 0.5817], ["N", 0.9993, 0.3305, 0.5802], ["Ga", 0.168, 0.6685, 0.5404], ["Ga", 0.3329, 0.9987, 0.5414], ["Ga", 0.1674, 0.1665, 0.5404], ["Ga", 0.333, 0.5004, 0.5406], ["Ga", 0.5009, 0.8343, 0.5409], ["Ga", 0.5004, 0.3341, 0.5405], ["Ga", 0.6669, 0.6674, 0.5408], ["Ga", 0.8321, 0.9992, 0.5405], ["Ga", 0.6659, 0.1655, 0.5405], ["Ga", 0.8331, 0.5004, 0.5398], ["Ga", 0.9999, 0.8325, 0.5405], ["Ga", 0.9999, 0.3324, 0.5395], ["N", 0.0, 0.5, 0.5268], ["N", 0.1667, 0.8333, 0.5268], ["N", 0.0, 0.0, 0.5268], ["N", 0.1667, 0.3333, 0.5268], ["N", 0.3333, 0.6667, 0.5268], ["N", 0.3333, 0.1667, 0.5268], ["N", 0.5, 0.5, 0.5268], ["N", 0.6667, 0.8333, 0.5268], ["N", 0.5, 0.0, 0.5268], ["N", 0.6667, 0.3333, 0.5268], ["N", 0.8333, 0.6667, 0.5268], ["N", 0.8333, 0.1667, 0.5268], ["Ga", 0.0, 0.5, 0.4853], ["Ga", 0.1667, 0.8333, 0.4853], ["Ga", 0.0, 0.0, 0.4853], ["Ga", 0.1667, 0.3333, 0.4853], ["Ga", 0.3333, 0.6667, 0.4853], ["Ga", 0.3333, 0.1667, 0.4853], ["Ga", 0.5, 0.5, 0.4853], ["Ga", 0.6667, 0.8333, 0.4853], ["Ga", 0.5, 0.0, 0.4853], ["Ga", 0.6667, 0.3333, 0.4853], ["Ga", 0.8333, 0.6667, 0.4853], ["Ga", 0.8333, 0.1667, 0.4853], ["N", 0.1667, 0.6667, 0.4717], ["N", 0.3333, 1.0, 0.4717], ["N", 0.1667, 0.1667, 0.4717], ["N", 0.3333, 0.5, 0.4717], ["N", 0.5, 0.8333, 0.4717], ["N", 0.5, 0.3333, 0.4717], ["N", 0.6667, 0.6667, 0.4717], ["N", 0.8333, 1.0, 0.4717], ["N", 0.6667, 0.1667, 0.4717], ["N", 0.8333, 0.5, 0.4717], ["N", 0.0, 0.8333, 0.4717], ["N", 1.0, 0.3333, 0.4717], ["Ga", 0.1667, 0.6667, 0.4302], ["Ga", 0.3333, 1.0, 0.4302], ["Ga", 0.1667, 0.1667, 0.4302], ["Ga", 0.3333, 0.5, 0.4302], ["Ga", 0.5, 0.8333, 0.4302], ["Ga", 0.5, 0.3333, 0.4302], ["Ga", 0.6667, 0.6667, 0.4302], ["Ga", 0.8333, 1.0, 0.4302], ["Ga", 0.6667, 0.1667, 0.4302], ["Ga", 0.8333, 0.5, 0.4302], ["Ga", 0.0, 0.8333, 0.4302], ["Ga", 1.0, 0.3333, 0.4302], ["N", 0.0, 0.5, 0.4166], ["N", 0.1667, 0.8333, 0.4166], ["N", 0.0, 0.0, 0.4166], ["N", 0.1667, 0.3333, 0.4166], ["N", 0.3333, 0.6667, 0.4166], ["N", 0.3333, 0.1667, 0.4166], ["N", 0.5, 0.5, 0.4166], ["N", 0.6667, 0.8333, 0.4166], ["N", 0.5, 0.0, 0.4166], ["N", 0.6667, 0.3333, 0.4166], ["N", 0.8333, 0.6667, 0.4166], ["N", 0.8333, 0.1667, 0.4166], ["Ga", 0.0, 0.5, 0.375], ["Ga", 0.1667, 0.8333, 0.375], ["Ga", 0.0, 0.0, 0.375], ["Ga", 0.1667, 0.3333, 0.375], ["Ga", 0.3333, 0.6667, 0.375], ["Ga", 0.3333, 0.1667, 0.375], ["Ga", 0.5, 0.5, 0.375], ["Ga", 0.6667, 0.8333, 0.375], ["Ga", 0.5, 0.0, 0.375], ["Ga", 0.6667, 0.3333, 0.375], ["Ga", 0.8333, 0.6667, 0.375], ["Ga", 0.8333, 0.1667, 0.375], ["N", 0.1667, 0.6667, 0.3614], ["N", 0.3333, 1.0, 0.3614], ["N", 0.1667, 0.1667, 0.3614], ["N", 0.3333, 0.5, 0.3614], ["N", 0.5, 0.8333, 0.3614], ["N", 0.5, 0.3333, 0.3614], ["N", 0.6667, 0.6667, 0.3614], ["N", 0.8333, 1.0, 0.3614], ["N", 0.6667, 0.1667, 0.3614], ["N", 0.8333, 0.5, 0.3614], ["N", 0.0, 0.8333, 0.3614], ["N", 1.0, 0.3333, 0.3614], ["H", 0.3333, 1.0, 0.3398], ["H", 0.1667, 0.1667, 0.3398], ["H", 0.3333, 0.5, 0.3398], ["H", 0.5, 0.8333, 0.3398], ["H", 0.6667, 0.6667, 0.3398], ["H", 0.6667, 0.1667, 0.3398], ["H", 0.8333, 0.5, 0.3398], ["H", 0.0, 0.8333, 0.3398], ["H", 1.0, 0.3333, 0.3398], ["Ga", 0.0015, 0.4987, 0.0013], ["Ga", 0.1692, 0.8362, 0.0015], ["Ga", 0.9998, 0.0025, 0.0011], ["Ga", 0.1685, 0.3369, 0.9998], ["Ga", 0.3376, 0.6688, 0.0014], ["Ga", 0.3356, 0.1714, 0.9993], ["Ga", 0.5019, 0.5009, 0.9987], ["Ga", 0.6695, 0.8361, 0.0001], ["Ga", 0.5035, 0.0044, 0.0018], ["Ga", 0.6677, 0.334, 0.0019], ["Ga", 0.8347, 0.6688, 0.0009], ["Ga", 0.8334, 0.1678, 0.001], ["N", 0.1687, 0.6671, 0.0137], ["N", 0.3351, 0.0039, 0.0132], ["N", 0.1684, 0.1699, 0.013], ["N", 0.3347, 0.5013, 0.0139], ["N", 0.5028, 0.8363, 0.0143], ["N", 0.5012, 0.3348, 0.0138], ["N", 0.6685, 0.669, 0.0131], ["N", 0.8328, 0.0017, 0.0145], ["N", 0.6686, 0.1681, 0.0152], ["N", 0.8358, 0.5018, 0.0139], ["N", 0.0018, 0.8363, 0.014], ["N", 0.0009, 0.3337, 0.014], ["Ga", 0.1672, 0.6665, 0.0553], ["Ga", 0.3338, 0.0011, 0.0551], ["Ga", 0.1672, 0.1674, 0.0548], ["Ga", 0.3337, 0.4999, 0.055], ["Ga", 0.5008, 0.8337, 0.0554], ["Ga", 0.4999, 0.3337, 0.055], ["Ga", 0.6664, 0.6668, 0.0548], ["Ga", 0.8329, 0.0001, 0.0554], ["Ga", 0.6673, 0.1668, 0.0559], ["Ga", 0.8337, 0.5002, 0.0554], ["Ga", 1.0, 0.8338, 0.0553], ["Ga", 0.0003, 0.3332, 0.0553], ["N", 0.0, 0.5, 0.0687], ["N", 0.1667, 0.8333, 0.0687], ["N", 0.0, 0.0, 0.0687], ["N", 0.1667, 0.3333, 0.0687], ["N", 0.3333, 0.6667, 0.0687], ["N", 0.3333, 0.1667, 0.0687], ["N", 0.5, 0.5, 0.0687], ["N", 0.6667, 0.8333, 0.0687], ["N", 0.5, 0.0, 0.0687], ["N", 0.6667, 0.3333, 0.0687], ["N", 0.8333, 0.6667, 0.0687], ["N", 0.8333, 0.1667, 0.0687], ["Ga", 0.0, 0.5, 0.1103], ["Ga", 0.1667, 0.8333, 0.1103], ["Ga", 0.0, 0.0, 0.1103], ["Ga", 0.1667, 0.3333, 0.1103], ["Ga", 0.3333, 0.6667, 0.1103], ["Ga", 0.3333, 0.1667, 0.1103], ["Ga", 0.5, 0.5, 0.1103], ["Ga", 0.6667, 0.8333, 0.1103], ["Ga", 0.5, 0.0, 0.1103], ["Ga", 0.6667, 0.3333, 0.1103], ["Ga", 0.8333, 0.6667, 0.1103], ["Ga", 0.8333, 0.1667, 0.1103], ["N", 0.1667, 0.6667, 0.1238], ["N", 0.3333, 1.0, 0.1238], ["N", 0.1667, 0.1667, 0.1238], ["N", 0.3333, 0.5, 0.1238], ["N", 0.5, 0.8333, 0.1238], ["N", 0.5, 0.3333, 0.1238], ["N", 0.6667, 0.6667, 0.1238], ["N", 0.8333, 1.0, 0.1238], ["N", 0.6667, 0.1667, 0.1238], ["N", 0.8333, 0.5, 0.1238], ["N", 0.0, 0.8333, 0.1238], ["N", 1.0, 0.3333, 0.1238], ["Ga", 0.1667, 0.6667, 0.1654], ["Ga", 0.3333, 1.0, 0.1654], ["Ga", 0.1667, 0.1667, 0.1654], ["Ga", 0.3333, 0.5, 0.1654], ["Ga", 0.5, 0.8333, 0.1654], ["Ga", 0.5, 0.3333, 0.1654], ["Ga", 0.6667, 0.6667, 0.1654], ["Ga", 0.8333, 1.0, 0.1654], ["Ga", 0.6667, 0.1667, 0.1654], ["Ga", 0.8333, 0.5, 0.1654], ["Ga", 0.0, 0.8333, 0.1654], ["Ga", 1.0, 0.3333, 0.1654], ["N", 0.0, 0.5, 0.179], ["N", 0.1667, 0.8333, 0.179], ["N", 0.0, 0.0, 0.179], ["N", 0.1667, 0.3333, 0.179], ["N", 0.3333, 0.6667, 0.179], ["N", 0.3333, 0.1667, 0.179], ["N", 0.5, 0.5, 0.179], ["N", 0.6667, 0.8333, 0.179], ["N", 0.5, 0.0, 0.179], ["N", 0.6667, 0.3333, 0.179], ["N", 0.8333, 0.6667, 0.179], ["N", 0.8333, 0.1667, 0.179], ["Ga", 0.0, 0.5, 0.2205], ["Ga", 0.1667, 0.8333, 0.2205], ["Ga", 0.0, 0.0, 0.2205], ["Ga", 0.1667, 0.3333, 0.2205], ["Ga", 0.3333, 0.6667, 0.2205], ["Ga", 0.3333, 0.1667, 0.2205], ["Ga", 0.5, 0.5, 0.2205], ["Ga", 0.6667, 0.8333, 0.2205], ["Ga", 0.5, 0.0, 0.2205], ["Ga", 0.6667, 0.3333, 0.2205], ["Ga", 0.8333, 0.6667, 0.2205], ["Ga", 0.8333, 0.1667, 0.2205], ["N", 0.1667, 0.6667, 0.2341], ["N", 0.3333, 1.0, 0.2341], ["N", 0.1667, 0.1667, 0.2341], ["N", 0.3333, 0.5, 0.2341], ["N", 0.5, 0.8333, 0.2341], ["N", 0.5, 0.3333, 0.2341], ["N", 0.6667, 0.6667, 0.2341], ["N", 0.8333, 1.0, 0.2341], ["N", 0.6667, 0.1667, 0.2341], ["N", 0.8333, 0.5, 0.2341], ["N", 0.0, 0.8333, 0.2341], ["N", 1.0, 0.3333, 0.2341], ["H", 0.3333, 1.0, 0.2557], ["H", 0.1667, 0.1667, 0.2557], ["H", 0.3333, 0.5, 0.2557], ["H", 0.5, 0.8333, 0.2557], ["H", 0.6667, 0.6667, 0.2557], ["H", 0.6667, 0.1667, 0.2557], ["H", 0.8333, 0.5, 0.2557], ["H", 0.0, 0.8333, 0.2557], ["H", 1.0, 0.3333, 0.2557], ["O", 0.6897, 0.0674, 0.7907], ["O", 0.8751, 0.7535, 0.854], ["O", 0.3002, 0.4285, 0.6979], ["O", 0.9684, 0.0015, 0.9631], ["O", 0.1501, 0.3024, 0.6335], ["O", 0.8648, 0.0354, 0.6852], ["O", 0.6715, 0.3067, 0.9638], ["O", 0.3386, 0.796, 0.6857], ["O", 0.1008, 0.8171, 0.6973], ["O", 0.3458, 0.3366, 0.9031], ["O", 0.3415, 0.9161, 0.742], ["Ta", 0.8547, 0.1834, 0.7683], ["O", 0.0681, 0.0045, 0.8029], ["O", 0.5709, 0.5237, 0.86], ["O", 0.5097, 0.0062, 0.6382], ["Ta", 0.8741, 0.3724, 0.6561], ["Ta", 0.5027, 0.8496, 0.9396], ["O", 0.3801, 0.3824, 0.8119], ["Ta", 0.8485, 0.9992, 0.9352], ["O", 0.1235, 0.0622, 0.7408], ["O", 0.2578, 0.7913, 0.8566], ["Lu", 0.5154, 0.9159, 0.7601], ["O", 0.1506, 0.3137, 0.835], ["O", 0.5375, 0.3685, 0.6742], ["Ta", 0.9924, 0.1398, 0.6553], ["Ta", 0.3549, 0.1852, 0.9214], ["O", 0.0074, 0.5031, 0.96], ["Ta", 0.714, 0.6346, 0.8351], ["O", 0.8404, 0.3258, 0.9177], ["Lu", 0.1439, 0.2453, 0.7212], ["Ta", 0.4488, 0.5839, 0.7189], ["O", 0.3796, 0.8698, 0.9136], ["Lu", 0.0209, 0.8779, 0.8853], ["O", 0.9057, 0.5342, 0.6769], ["O", 0.2995, 0.4089, 0.7523], ["Ta", 0.2419, 0.3827, 0.7906], ["O", 0.3286, 0.1768, 0.9601], ["Ta", 0.2671, 0.7028, 0.8215], ["Ta", 0.0185, 0.3477, 0.933], ["O", 0.215, 0.0236, 0.9087], ["Ta", 0.3951, 0.7799, 0.88], ["O", 0.0061, 0.4837, 0.6302], ["O", 0.8652, 0.888, 0.9095], ["Lu", 0.9162, 0.5699, 0.7833], ["O", 0.9435, 0.754, 0.7636], ["O", 0.6725, 0.8594, 0.9602], ["Ta", 0.9717, 0.7238, 0.6645], ["Lu", 0.6512, 0.6285, 0.666], ["O", 0.5993, 0.5661, 0.7157], ["O", 0.3989, 0.0871, 0.6885], ["Ta", 0.7717, 0.1256, 0.7011], ["O", 0.4726, 0.7027, 0.9097], ["O", 0.3411, 0.617, 0.8534], ["O", 0.8455, 0.9759, 0.7659], ["O", 0.6761, 0.015, 0.9208], ["O", 0.8183, 0.6442, 0.6347], ["O", 0.1444, 0.1699, 0.6795], ["Ta", 0.6773, 0.1923, 0.9361], ["O", 0.0141, 0.7031, 0.9073], ["O", 0.6428, 0.8227, 0.6371], ["O", 0.4754, 0.7237, 0.7451], ["O", 0.8578, 0.1875, 0.634], ["O", 0.5518, 0.9108, 0.8635], ["O", 0.9408, 0.2127, 0.7308], ["O", 0.6944, 0.3209, 0.6335], ["Ta", 0.5273, 0.2103, 0.6601], ["O", 0.1124, 0.8136, 0.6361], ["O", 0.1571, 0.8155, 0.9624], ["O", 0.1595, 0.3631, 0.9609], ["O", 0.6581, 0.7461, 0.8164], ["Lu", 0.3301, 0.3461, 0.6588], ["O", 0.6078, 0.97, 0.6889], ["O", 0.3722, 0.6946, 0.9621], ["O", 0.8549, 0.7733, 0.6811], ["Lu", 0.3539, 0.4255, 0.8572], ["Lu", 0.3549, 0.5014, 0.9336], ["O", 0.5224, 0.0097, 0.9622], ["O", 0.9817, 0.1752, 0.9177], ["O", 0.9797, 0.9997, 0.6325], ["O", 0.6908, 0.0967, 0.7387], ["O", 0.1049, 0.0677, 0.8611], ["Ta", 0.0076, 0.6681, 0.9448], ["O", 0.881, 0.3602, 0.7737], ["O", 0.9564, 0.2963, 0.6804], ["O", 0.7597, 0.5322, 0.8105], ["Ta", 0.9915, 0.9405, 0.7663], ["O", 0.5035, 0.6897, 0.6837], ["O", 0.5257, 0.1853, 0.9145], ["Ta", 0.0404, 0.1175, 0.8308], ["O", 0.1008, 0.6713, 0.8069], ["O", 0.0448, 0.2303, 0.7855], ["Lu", 0.6535, 0.9275, 0.8244], ["O", 0.4888, 0.5106, 0.6342], ["O", 0.3813, 0.1903, 0.6344], ["Ta", 0.4958, 0.8327, 0.6575], ["O", 0.425, 0.8435, 0.8038], ["O", 0.1586, 0.4745, 0.9109], ["O", 0.8555, 0.6636, 0.9618], ["O", 0.2552, 0.5505, 0.7988], ["O", 0.7015, 0.2377, 0.6824], ["O", 0.858, 0.0589, 0.838], ["Ta", 0.2903, 0.9081, 0.7045], ["O", 0.3527, 0.7084, 0.6336], ["O", 0.8364, 0.1787, 0.9615], ["O", 0.4886, 0.4941, 0.9612]]}, "structure_after_r2scan": {"lattice_angstrom": [[9.567, 5.524, 0.0], [-9.567, 5.524, 0.0], [0.0, 0.0, 47.113]], "sites_fractional": [["Ga", 0.0027, 0.5011, 0.5927], ["Ga", 0.1614, 0.8308, 0.5978], ["Ga", 0.9999, 0.9999, 0.593], ["Ga", 0.1671, 0.335, 0.5947], ["Ga", 0.3337, 0.6701, 0.5948], ["Ga", 0.3378, 0.1697, 0.596], ["Ga", 0.5034, 0.5054, 0.596], ["Ga", 0.665, 0.8361, 0.5963], ["Ga", 0.4999, 0.0018, 0.5966], ["Ga", 0.6699, 0.3355, 0.5946], ["Ga", 0.8329, 0.6657, 0.595], ["Ga", 0.8353, 0.1685, 0.5946], ["N", 0.1675, 0.6703, 0.5816], ["N", 0.331, 0.9985, 0.5837], ["N", 0.1713, 0.1684, 0.5818], ["N", 0.3342, 0.5027, 0.5822], ["N", 0.5012, 0.838, 0.5816], ["N", 0.5036, 0.3372, 0.5821], ["N", 0.6685, 0.6715, 0.582], ["N", 0.8314, 0.0003, 0.5815], ["N", 0.6662, 0.1661, 0.582], ["N", 0.834, 0.5003, 0.581], ["N", 0.9992, 0.8328, 0.5816], ["N", 0.002, 0.3337, 0.5805], ["Ga", 0.1673, 0.668, 0.5404], ["Ga", 0.3327, 0.9992, 0.5414], ["Ga", 0.168, 0.1673, 0.5404], ["Ga", 0.3336, 0.5005, 0.5407], ["Ga", 0.5008, 0.8345, 0.5406], ["Ga", 0.5005, 0.3342, 0.5407], ["Ga", 0.667, 0.6677, 0.5408], ["Ga", 0.8322, 0.9995, 0.5403], ["Ga", 0.6663, 0.1661, 0.5406], ["Ga", 0.833, 0.5001, 0.54], ["Ga", 0.0001, 0.8327, 0.5405], ["Ga", 0.0004, 0.3331, 0.5398], ["N", 0.0, 0.5, 0.5268], ["N", 0.1667, 0.8333, 0.5268], ["N", 0.0, 0.0, 0.5268], ["N", 0.1667, 0.3333, 0.5268], ["N", 0.3333, 0.6667, 0.5268], ["N", 0.3333, 0.1667, 0.5268], ["N", 0.5, 0.5, 0.5268], ["N", 0.6667, 0.8333, 0.5268], ["N", 0.5, 0.0, 0.5268], ["N", 0.6667, 0.3333, 0.5268], ["N", 0.8333, 0.6667, 0.5268], ["N", 0.8333, 0.1667, 0.5268], ["Ga", 0.0, 0.5, 0.4853], ["Ga", 0.1667, 0.8333, 0.4853], ["Ga", 0.0, 0.0, 0.4853], ["Ga", 0.1667, 0.3333, 0.4853], ["Ga", 0.3333, 0.6667, 0.4853], ["Ga", 0.3333, 0.1667, 0.4853], ["Ga", 0.5, 0.5, 0.4853], ["Ga", 0.6667, 0.8333, 0.4853], ["Ga", 0.5, 0.0, 0.4853], ["Ga", 0.6667, 0.3333, 0.4853], ["Ga", 0.8333, 0.6667, 0.4853], ["Ga", 0.8333, 0.1667, 0.4853], ["N", 0.1667, 0.6667, 0.4717], ["N", 0.3333, 1.0, 0.4717], ["N", 0.1667, 0.1667, 0.4717], ["N", 0.3333, 0.5, 0.4717], ["N", 0.5, 0.8333, 0.4717], ["N", 0.5, 0.3333, 0.4717], ["N", 0.6667, 0.6667, 0.4717], ["N", 0.8333, 1.0, 0.4717], ["N", 0.6667, 0.1667, 0.4717], ["N", 0.8333, 0.5, 0.4717], ["N", 0.0, 0.8333, 0.4717], ["N", 1.0, 0.3333, 0.4717], ["Ga", 0.1667, 0.6667, 0.4302], ["Ga", 0.3333, 1.0, 0.4302], ["Ga", 0.1667, 0.1667, 0.4302], ["Ga", 0.3333, 0.5, 0.4302], ["Ga", 0.5, 0.8333, 0.4302], ["Ga", 0.5, 0.3333, 0.4302], ["Ga", 0.6667, 0.6667, 0.4302], ["Ga", 0.8333, 1.0, 0.4302], ["Ga", 0.6667, 0.1667, 0.4302], ["Ga", 0.8333, 0.5, 0.4302], ["Ga", 0.0, 0.8333, 0.4302], ["Ga", 1.0, 0.3333, 0.4302], ["N", 0.0, 0.5, 0.4166], ["N", 0.1667, 0.8333, 0.4166], ["N", 0.0, 0.0, 0.4166], ["N", 0.1667, 0.3333, 0.4166], ["N", 0.3333, 0.6667, 0.4166], ["N", 0.3333, 0.1667, 0.4166], ["N", 0.5, 0.5, 0.4166], ["N", 0.6667, 0.8333, 0.4166], ["N", 0.5, 0.0, 0.4166], ["N", 0.6667, 0.3333, 0.4166], ["N", 0.8333, 0.6667, 0.4166], ["N", 0.8333, 0.1667, 0.4166], ["Ga", 0.0, 0.5, 0.375], ["Ga", 0.1667, 0.8333, 0.375], ["Ga", 0.0, 0.0, 0.375], ["Ga", 0.1667, 0.3333, 0.375], ["Ga", 0.3333, 0.6667, 0.375], ["Ga", 0.3333, 0.1667, 0.375], ["Ga", 0.5, 0.5, 0.375], ["Ga", 0.6667, 0.8333, 0.375], ["Ga", 0.5, 0.0, 0.375], ["Ga", 0.6667, 0.3333, 0.375], ["Ga", 0.8333, 0.6667, 0.375], ["Ga", 0.8333, 0.1667, 0.375], ["N", 0.1667, 0.6667, 0.3614], ["N", 0.3333, 1.0, 0.3614], ["N", 0.1667, 0.1667, 0.3614], ["N", 0.3333, 0.5, 0.3614], ["N", 0.5, 0.8333, 0.3614], ["N", 0.5, 0.3333, 0.3614], ["N", 0.6667, 0.6667, 0.3614], ["N", 0.8333, 1.0, 0.3614], ["N", 0.6667, 0.1667, 0.3614], ["N", 0.8333, 0.5, 0.3614], ["N", 0.0, 0.8333, 0.3614], ["N", 1.0, 0.3333, 0.3614], ["H", 0.3333, 1.0, 0.3398], ["H", 0.1667, 0.1667, 0.3398], ["H", 0.3333, 0.5, 0.3398], ["H", 0.5, 0.8333, 0.3398], ["H", 0.6667, 0.6667, 0.3398], ["H", 0.6667, 0.1667, 0.3398], ["H", 0.8333, 0.5, 0.3398], ["H", 0.0, 0.8333, 0.3398], ["H", 1.0, 0.3333, 0.3398], ["Ga", 0.9991, 0.4949, 0.0016], ["Ga", 0.1673, 0.8333, 0.0012], ["Ga", 0.9976, 0.9993, 0.0004], ["Ga", 0.1655, 0.3332, 0.9999], ["Ga", 0.3353, 0.6657, 0.0012], ["Ga", 0.3331, 0.1678, 0.9994], ["Ga", 0.4994, 0.4971, 0.9989], ["Ga", 0.6673, 0.8329, 0.9996], ["Ga", 0.5012, 0.0004, 0.0012], ["Ga", 0.6651, 0.3302, 0.0014], ["Ga", 0.8329, 0.6661, 0.0004], ["Ga", 0.8308, 0.1642, 0.0006], ["N", 0.1667, 0.6641, 0.0138], ["N", 0.3336, 0.0006, 0.0132], ["N", 0.1659, 0.1667, 0.013], ["N", 0.3321, 0.4982, 0.0139], ["N", 0.5013, 0.8332, 0.014], ["N", 0.4993, 0.3312, 0.0138], ["N", 0.6668, 0.6663, 0.0129], ["N", 0.8309, 0.9986, 0.0142], ["N", 0.6664, 0.1644, 0.0148], ["N", 0.8333, 0.4985, 0.0138], ["N", 0.0002, 0.8337, 0.0138], ["N", 0.9982, 0.33, 0.0141], ["Ga", 0.167, 0.6663, 0.0553], ["Ga", 0.3337, 0.0007, 0.055], ["Ga", 0.1667, 0.1669, 0.0547], ["Ga", 0.3332, 0.4995, 0.055], ["Ga", 0.5007, 0.8335, 0.0552], ["Ga", 0.4997, 0.3332, 0.055], ["Ga", 0.6664, 0.6666, 0.0546], ["Ga", 0.8326, 0.9997, 0.0552], ["Ga", 0.6669, 0.1663, 0.0556], ["Ga", 0.8331, 0.4998, 0.0552], ["Ga", 0.9998, 0.8335, 0.0551], ["Ga", 0.9999, 0.3326, 0.0554], ["N", 0.0, 0.5, 0.0687], ["N", 0.1667, 0.8333, 0.0687], ["N", 0.0, 0.0, 0.0687], ["N", 0.1667, 0.3333, 0.0687], ["N", 0.3333, 0.6667, 0.0687], ["N", 0.3333, 0.1667, 0.0687], ["N", 0.5, 0.5, 0.0687], ["N", 0.6667, 0.8333, 0.0687], ["N", 0.5, 0.0, 0.0687], ["N", 0.6667, 0.3333, 0.0687], ["N", 0.8333, 0.6667, 0.0687], ["N", 0.8333, 0.1667, 0.0687], ["Ga", 0.0, 0.5, 0.1103], ["Ga", 0.1667, 0.8333, 0.1103], ["Ga", 0.0, 0.0, 0.1103], ["Ga", 0.1667, 0.3333, 0.1103], ["Ga", 0.3333, 0.6667, 0.1103], ["Ga", 0.3333, 0.1667, 0.1103], ["Ga", 0.5, 0.5, 0.1103], ["Ga", 0.6667, 0.8333, 0.1103], ["Ga", 0.5, 0.0, 0.1103], ["Ga", 0.6667, 0.3333, 0.1103], ["Ga", 0.8333, 0.6667, 0.1103], ["Ga", 0.8333, 0.1667, 0.1103], ["N", 0.1667, 0.6667, 0.1238], ["N", 0.3333, 1.0, 0.1238], ["N", 0.1667, 0.1667, 0.1238], ["N", 0.3333, 0.5, 0.1238], ["N", 0.5, 0.8333, 0.1238], ["N", 0.5, 0.3333, 0.1238], ["N", 0.6667, 0.6667, 0.1238], ["N", 0.8333, 1.0, 0.1238], ["N", 0.6667, 0.1667, 0.1238], ["N", 0.8333, 0.5, 0.1238], ["N", 0.0, 0.8333, 0.1238], ["N", 1.0, 0.3333, 0.1238], ["Ga", 0.1667, 0.6667, 0.1654], ["Ga", 0.3333, 1.0, 0.1654], ["Ga", 0.1667, 0.1667, 0.1654], ["Ga", 0.3333, 0.5, 0.1654], ["Ga", 0.5, 0.8333, 0.1654], ["Ga", 0.5, 0.3333, 0.1654], ["Ga", 0.6667, 0.6667, 0.1654], ["Ga", 0.8333, 1.0, 0.1654], ["Ga", 0.6667, 0.1667, 0.1654], ["Ga", 0.8333, 0.5, 0.1654], ["Ga", 0.0, 0.8333, 0.1654], ["Ga", 1.0, 0.3333, 0.1654], ["N", 0.0, 0.5, 0.179], ["N", 0.1667, 0.8333, 0.179], ["N", 0.0, 0.0, 0.179], ["N", 0.1667, 0.3333, 0.179], ["N", 0.3333, 0.6667, 0.179], ["N", 0.3333, 0.1667, 0.179], ["N", 0.5, 0.5, 0.179], ["N", 0.6667, 0.8333, 0.179], ["N", 0.5, 0.0, 0.179], ["N", 0.6667, 0.3333, 0.179], ["N", 0.8333, 0.6667, 0.179], ["N", 0.8333, 0.1667, 0.179], ["Ga", 0.0, 0.5, 0.2205], ["Ga", 0.1667, 0.8333, 0.2205], ["Ga", 0.0, 0.0, 0.2205], ["Ga", 0.1667, 0.3333, 0.2205], ["Ga", 0.3333, 0.6667, 0.2205], ["Ga", 0.3333, 0.1667, 0.2205], ["Ga", 0.5, 0.5, 0.2205], ["Ga", 0.6667, 0.8333, 0.2205], ["Ga", 0.5, 0.0, 0.2205], ["Ga", 0.6667, 0.3333, 0.2205], ["Ga", 0.8333, 0.6667, 0.2205], ["Ga", 0.8333, 0.1667, 0.2205], ["N", 0.1667, 0.6667, 0.2341], ["N", 0.3333, 1.0, 0.2341], ["N", 0.1667, 0.1667, 0.2341], ["N", 0.3333, 0.5, 0.2341], ["N", 0.5, 0.8333, 0.2341], ["N", 0.5, 0.3333, 0.2341], ["N", 0.6667, 0.6667, 0.2341], ["N", 0.8333, 1.0, 0.2341], ["N", 0.6667, 0.1667, 0.2341], ["N", 0.8333, 0.5, 0.2341], ["N", 0.0, 0.8333, 0.2341], ["N", 1.0, 0.3333, 0.2341], ["H", 0.3333, 1.0, 0.2557], ["H", 0.1667, 0.1667, 0.2557], ["H", 0.3333, 0.5, 0.2557], ["H", 0.5, 0.8333, 0.2557], ["H", 0.6667, 0.6667, 0.2557], ["H", 0.6667, 0.1667, 0.2557], ["H", 0.8333, 0.5, 0.2557], ["H", 0.0, 0.8333, 0.2557], ["H", 1.0, 0.3333, 0.2557], ["O", 0.7053, 0.0176, 0.7896], ["O", 0.8639, 0.7027, 0.8552], ["O", 0.327, 0.4141, 0.7062], ["O", 0.9632, 0.9915, 0.9625], ["O", 0.1639, 0.3199, 0.6339], ["O", 0.8841, 0.0381, 0.6845], ["O", 0.6627, 0.2962, 0.9634], ["O", 0.355, 0.832, 0.6863], ["O", 0.0976, 0.7657, 0.6976], ["O", 0.3393, 0.3239, 0.905], ["O", 0.3452, 0.904, 0.7436], ["Ta", 0.8685, 0.1523, 0.7679], ["O", 0.0701, 0.952, 0.7934], ["O", 0.5745, 0.4741, 0.8627], ["O", 0.5025, 0.0085, 0.6374], ["Ta", 0.8602, 0.3649, 0.6567], ["Ta", 0.4964, 0.8374, 0.9385], ["O", 0.4129, 0.4132, 0.8138], ["Ta", 0.8426, 0.9887, 0.9347], ["O", 0.1451, 0.9967, 0.7305], ["O", 0.2529, 0.7594, 0.8541], ["Lu", 0.5204, 0.8986, 0.76], ["O", 0.1807, 0.2414, 0.8344], ["O", 0.5291, 0.3539, 0.6775], ["Ta", 0.0052, 0.1533, 0.6548], ["Ta", 0.3431, 0.1677, 0.9218], ["O", 0.0002, 0.4915, 0.9606], ["Ta", 0.7066, 0.5851, 0.8357], ["O", 0.8317, 0.3138, 0.9174], ["Lu", 0.1582, 0.2068, 0.7226], ["Ta", 0.4751, 0.5978, 0.7138], ["O", 0.3753, 0.8526, 0.9114], ["Lu", 0.0047, 0.8473, 0.8852], ["O", 0.8796, 0.517, 0.6778], ["O", 0.2759, 0.3049, 0.7602], ["Ta", 0.2435, 0.3445, 0.796], ["O", 0.3205, 0.1621, 0.9605], ["Ta", 0.2623, 0.6699, 0.8191], ["Ta", 0.0088, 0.336, 0.9329], ["O", 0.1966, 0.0132, 0.9082], ["Ta", 0.3886, 0.7547, 0.8785], ["O", 0.9928, 0.4884, 0.6314], ["O", 0.8548, 0.8767, 0.9084], ["Lu", 0.916, 0.5305, 0.7819], ["O", 0.9263, 0.6962, 0.7573], ["O", 0.6677, 0.8498, 0.9596], ["Ta", 0.9777, 0.7113, 0.6635], ["Lu", 0.6791, 0.6847, 0.6606], ["O", 0.6397, 0.6099, 0.7065], ["O", 0.3805, 0.0823, 0.6898], ["Ta", 0.7803, 0.1158, 0.7008], ["O", 0.4684, 0.6862, 0.91], ["O", 0.3388, 0.5876, 0.8534], ["O", 0.8725, 0.9466, 0.7553], ["O", 0.6701, 0.0046, 0.9202], ["O", 0.8208, 0.646, 0.6337], ["O", 0.1602, 0.1829, 0.6781], ["Ta", 0.668, 0.1805, 0.9359], ["O", 0.0143, 0.6849, 0.9077], ["O", 0.6416, 0.8337, 0.6358], ["O", 0.4819, 0.7086, 0.7442], ["O", 0.8644, 0.1921, 0.6334], ["O", 0.548, 0.8834, 0.8624], ["O", 0.9613, 0.198, 0.7312], ["O", 0.6849, 0.3137, 0.634], ["Ta", 0.5173, 0.2012, 0.662], ["O", 0.1178, 0.811, 0.6359], ["O", 0.1564, 0.8072, 0.9623], ["O", 0.1515, 0.3519, 0.9609], ["O", 0.6536, 0.702, 0.8183], ["Lu", 0.3475, 0.3623, 0.6603], ["O", 0.6274, 0.9559, 0.6867], ["O", 0.3666, 0.6857, 0.9619], ["O", 0.89, 0.7976, 0.6777], ["Lu", 0.3651, 0.4062, 0.8588], ["Lu", 0.3459, 0.4887, 0.9343], ["O", 0.5165, 0.9983, 0.9615], ["O", 0.9749, 0.1652, 0.917], ["O", 0.9897, 0.0145, 0.6314], ["O", 0.7016, 0.0771, 0.7384], ["O", 0.1168, 0.9822, 0.8514], ["Ta", 0.0055, 0.6581, 0.9454], ["O", 0.8818, 0.322, 0.7747], ["O", 0.9493, 0.2922, 0.681], ["O", 0.7605, 0.4933, 0.8097], ["Ta", 0.9974, 0.8866, 0.7569], ["O", 0.4755, 0.6747, 0.6786], ["O", 0.5144, 0.1681, 0.9143], ["Ta", 0.0453, 0.0481, 0.8253], ["O", 0.1075, 0.6593, 0.8029], ["O", 0.0291, 0.1813, 0.7911], ["Lu", 0.6584, 0.8871, 0.8253], ["O", 0.5078, 0.5195, 0.6344], ["O", 0.3802, 0.1964, 0.635], ["Ta", 0.4806, 0.8406, 0.6572], ["O", 0.4272, 0.8045, 0.8024], ["O", 0.1496, 0.4649, 0.9111], ["O", 0.8543, 0.6592, 0.9615], ["O", 0.2196, 0.4992, 0.7987], ["O", 0.6911, 0.2159, 0.6822], ["O", 0.8696, 0.9906, 0.8382], ["Ta", 0.2717, 0.9113, 0.709], ["O", 0.3472, 0.7107, 0.6325], ["O", 0.8302, 0.169, 0.9611], ["O", 0.4824, 0.4838, 0.9616]]}, "definitions": "The barrier for holes is the channel's valence edge less the insulator's, and that for electrons is the insulator's conduction edge less the channel's. By our own rule, the glass's valence edge passes over one filled level for every 20 anions, which in oxides usually puts it 0.2 to 0.7 eV under the highest, and with nitrogen can put it further. Its conduction edge passes over up to as many empty levels that are spread over fewer than ten atoms.", "run_times": ["r²SCAN and HSE06 on the channel's crystal (4 atoms): 11 s on 16 vCPUs (Intel Xeon).", "melt, quench and vibrations of the glass with PET-MAD, 6 runs (96 atoms): 981 to 3,598 s each on 4 vCPUs (AMD EPYC, Intel Xeon).", "r²SCAN relaxation of the glass in the DFT code, 6 runs (96 atoms): 207 to 634 s each on 16 vCPUs (AMD EPYC, Intel Xeon).", "levels of the glass in the DFT code, once with HSE06 and twice with dielectric-dependent PBE0, 6 runs (96 atoms): 291 to 834 s each on 16 vCPUs (AMD EPYC, Intel Xeon).", "melt and quench of the insulator on the channel with PET-MAD, 10 runs (273 atoms): 952 to 2,759 s each on 16 vCPUs (AMD EPYC, Intel Xeon).", "r²SCAN relaxation of the stack in the DFT code, 10 runs (363 atoms): 328 to 867 s each on 16 vCPUs (Intel Xeon)."]}